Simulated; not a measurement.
{"formula": "Cs3Ag2Br7", "space_group": "I4/mmm", "property": "electric field gradients and quadrupole couplings", "method": {"name": "r²SCAN+rVV10", "program": "dft", "known_error": "In our tests on 74 crystals, 83 quadrupole couplings of various elements lay typically 10% from the measured ones, and within 25% four times in five, though small ones can be far off."}, "notes": ["The gradients are for atoms at rest. Vzz is the tensor's principal value of largest size. A coupling is the size of eQVzz/h, for the isotope's tabulated quadrupole moment Q (Stone, IAEA, INDC(NDS)-0833, 2021). A site's number counts its element's sites in the structure's order."], "caution": "The crystal's structure or ground state is in some doubt; see the notes after the results.", "structure": {"cell": {"a": 5.393, "c": 27.989}, "sites": [["Cs", "2a", 0, 0, 0], ["Cs", "4e", 0, 0, 0.1803], ["Ag", "4e", 0, 0, 0.4045], ["Br", "2b", 0, 0, 0.5], ["Br", "4e", 0, 0, 0.3082], ["Br", "8g", 0, 0.5, 0.0918]], "relaxed_in": "r²SCAN+rVV10", "starting_structure": "a calculated one from the Alexandria database"}, "values": {"sites": {"Cs1": {"Vzz_1e21_V_per_m2": null}, "Cs2": {"Vzz_1e21_V_per_m2": -0.42, "asymmetry": 0.0, "isotope": "133Cs", "quadrupole_coupling_size_MHz": 0.034, "highest_NQR_line_MHz": 0.007}, "Ag": {"Vzz_1e21_V_per_m2": null}, "Br1": {"Vzz_1e21_V_per_m2": 54.6, "asymmetry": 0.0, "Vzz_axis": "along c (towards a neighbouring Ag)", "isotope": "79Br", "quadrupole_coupling_size_MHz": 408, "highest_NQR_line_MHz": 204}, "Br2": {"Vzz_1e21_V_per_m2": 22.5, "asymmetry": 0.0, "Vzz_axis": "along c (towards a neighbouring Ag)", "isotope": "79Br", "quadrupole_coupling_size_MHz": 168, "highest_NQR_line_MHz": 84.1}, "Br3": {"Vzz_1e21_V_per_m2": 42.9, "asymmetry": 0.04, "Vzz_axis": "at right angles to c (towards a neighbouring Ag)", "isotope": "79Br", "quadrupole_coupling_size_MHz": 320, "highest_NQR_line_MHz": 160}}}, "ground_state": {"method": "r²SCAN+rVV10", "program": "dft", "energy_above_hull_meV_per_atom": 6, "magnetic_order": "none"}, "notes_on_the_results": {"notes": ["In 10²¹ V/m², Vzz comes out as +0.03 (asymmetry 0.00) at Cs1 and −0.88 (asymmetry 0.00) at Ag. That isn't given as a value, since it changes much with the k-points.", "By Löwdin's projections, Br1's p orbital along the axis of Vzz holds 1.53 electrons, and the two across it 1.90 each on average; Br2's p orbital along the axis of Vzz holds 1.71 electrons, and the two across it 1.87 each on average; Br3's p orbital along the axis of Vzz holds 1.62 electrons, and the two across it 1.88 each on average. These counts move charge from anions to cations, so they compare only between sites with like neighbours, and to about 0.03 electron. In our tests such counts followed large changes of a gradient, but not always those of about 10%.", "At Cs2, a coarser mesh of k-points may change the gradient by up to a quarter, or by 0.04 × 10²¹ V/m² where it is small.", "The remaining notes are on the crystal's structure and ground state.", "By the formula's charges, there are holes on its Ag or its anions, which r²SCAN+rVV10 may spread too far. So the real crystal may have moments or a gap, as most other salts with such holes do in our calculations."]}, "run_times": {"this_property": ["r²SCAN+rVV10 single point with electric field gradients, 2 runs (12 atoms): 6 s (243 k-points) and 8 s (576 k-points) on 16 vCPUs (AMD EPYC).", "r²SCAN+rVV10 single point (12 atoms, 243 k-points): 7 s on 16 vCPUs (AMD EPYC).", "Together these used 5.6 vCPU-minutes."]}}